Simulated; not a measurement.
{"formula": "Hg2CdZnS4", "space_group": "I-42m", "property": "point defect", "of": {"defect": "Li on Cd's site"}, "method": {"name": "HSE06 supercell at one k-point, with the atoms held where r²SCAN left them after a search in PBEsol, and corrected for its size", "program": "VASP 6.6.1, with our DFT code for the band gap and the permittivities, and pydefect 0.10.1 for the correction"}, "notes": ["Charges from +1 to −1 were calculated, in a supercell of 48 atoms whose images lie 10.8 Å apart. There, at one mean-value k-point, away from Γ, VASP relaxed ten defect structures with PBEsol, and then, with r²SCAN, the best at each charge that the defect held. A relaxation stops, often at its first step in the second functional, once it is predicted to gain under 4 meV more in the first or 8 meV in the second, and that gain is counted. One that runs out of steps may have up to 50 meV left. The size correction (after Kumagai and Oba) uses a static permittivity of 12.9 to 16.5 by axis.", "This Li has no valence electron left to give once the defect's charge is −1, so at +1 the further holes are on the host's atoms. Only the nearest neighbours are listed, so longer bonds may be left out."], "caution": "The crystal's structure or ground state is in some doubt; see the notes after the results.", "structure": {"cell": {"a": 5.783, "c": 11.514}, "sites": [["Hg", "4d", 0, 0.5, 0.25], ["Cd", "2a", 0, 0, 0], ["Zn", "2b", 0, 0, 0.5], ["S", "8i", 0.2349, 0.2349, 0.3835]], "relaxed_in": "r²SCAN", "starting_structure": "a calculated one from the Alexandria database"}, "values": {"host_band_gap_eV": 1.37, "stable_charges": [1, -1], "transition_levels": [{"charges": "+1/-1", "above_valence_band_eV": 0.39, "below_conduction_band_eV": 0.98}]}, "ground_state": {"method": "r²SCAN", "program": "our DFT code", "energy_above_hull_meV_per_atom": 24, "magnetic_order": "none"}, "repeats": [{"of": "the study of a defect in HSE06", "report": ["Our DFT code repeated one HSE06 run for each charge that counts, on the structure that was picked from VASP's runs, with its own PAW files. Counting from the valence-band top, it has (+1/−1) at 0.38 eV (0.39 eV). VASP's values are in brackets. The gap, the step from the supercell's k-point to the true valence-band top and the permittivity weren't repeated. Our DFT code's orbitals weren't examined, so VASP's runs decide which states count."], "run_times": {"this_calculation": ["Our DFT code, HSE06 single point, 3 runs (48 atoms, 1 k-point): from 47 s (charged cell) to 57 s on 16 vCPUs (AMD EPYC), summing to 2.6 min.", "pydefect, finite-size charge corrections, 2 runs: 2 s each on 4 vCPUs (AMD EPYC).", "Our DFT code, r²SCAN single point with band energies (8 atoms, 5×5×5 k-mesh, bands at 26 k-points): 11 s on 4 vCPUs (AMD EPYC).", "Together these used 43 vCPU-minutes."]}}], "notes_on_the_results": {"notes": ["VASP then ran HSE06 on two of the defect's structures and on the perfect cell, with the atoms held. Those are the states that were stable in r²SCAN or might become so, and the hybrid hasn't tested any other charge. The valence-band top is the perfect cell's highest level, moved by r²SCAN's step from its k-point to the true top, and the gap of 1.4 eV is HSE06's by our DFT code. These values leave out spin–orbit coupling, which hardly changes the ground state's gap.", "As the Fermi level rises through the gap, the defect's charge goes from +1 to −1. (+1/−1) lies 0.39 eV above the valence-band top and 0.98 eV below the conduction-band bottom. It takes more than one electron at once (negative U), and there the charge 0 lies 0.35 eV higher by a hydrogen-like estimate.", "Counting from the valence-band top, the study from r²SCAN's energies, in the same gap, has (+1/−1) at 0.26 eV.", "At a charge of −1, it has 4 S at 2.45 to 2.49 Å, where Cd had 4 S at 2.55 Å. At a charge of +1, it has 4 S at 2.33 to 2.42 Å, where Cd had 4 S at 2.55 Å, and lies 0.4 Å off the site, and 2 S atoms have moved 1.0 to 1.1 Å off their sites, and two S have formed a bond of 2.11 Å.", "The remaining notes are on the crystal's structure and ground state.", "Without spin–orbit coupling, a narrow gap in r²SCAN of a compound of Sb, Te, Hg or Tl can be too wide as well as too narrow."], "on_the_method": {"known_error": "Only two deep acceptors' levels were checked, which were 0.06 and 0.13 eV deeper than measured."}}, "run_times": {"this_property": ["Our DFT code, HSE06 single point (8 atoms, 75 k-points): 32 s on 16 vCPUs (AMD EPYC).", "Our DFT code, r²SCAN single point with band energies (8 atoms, 5×5×5 k-mesh, bands at 4 k-points): 8 s on 4 vCPUs (AMD EPYC).", "Our DFT code, r²SCAN DFPT Γ-point phonons, permittivity and Born charges with their ground state (8 atoms, 200 k-points, further k-points of its own for the field's response): 52 s on 16 vCPUs (AMD EPYC).", "pydefect, finite-size charge corrections, 11 runs: 2 to 3 s each on 4 vCPUs (AMD EPYC), summing to 30 s.", "Its runs, timed or not, include those on the perfect crystal, and the semilocal search for the defect's structures."]}}